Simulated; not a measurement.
{"formula": "Ba2Ag4InGe3", "space_group": "P-4m2", "property": "plasma frequency and Fermi velocity", "method": {"name": "r²SCAN", "program": "The DFT code and BoltzTraP2 26.3.1", "known_error": "In our tests on 28 metals, its plasma frequencies missed the measured ones by 13% in the median and were mostly too high, most of all in the magnets Fe and FeSn, at 1.7 and 2.6 times the measured."}, "notes": ["BoltzTraP2 interpolated the bands from 225 irreducible k-points. The sums over the Fermi surface are at 300 K, without spin–orbit coupling. The plasma frequency is Drude's, unscreened. All electrons are taken to have one mean free path λ, which isn't calculated. Correlations that make electrons heavier are left out."], "structure": {"cell": {"a": 4.604, "c": 11.288}, "sites": [["Ba", "2g", 0, 0.5, 0.239], ["Ag", "1a", 0, 0, 0], ["Ag", "1b", 0.5, 0.5, 0], ["Ag", "2g", 0, 0.5, 0.6403], ["In", "1c", 0.5, 0.5, 0.5], ["Ge", "1d", 0, 0, 0.5], ["Ge", "2g", 0, 0.5, 0.8753]], "relaxed_in": "r²SCAN", "starting_structure": "a calculated one from the Alexandria database"}, "values": {"plasma_frequency_eV": 4.4, "rms_fermi_velocity_1e5_m_per_s": 6.18, "resistivity_times_mean_free_path_1e-16_ohm_m2": 16.3, "lowest_plasma_frequency_eV": 3.47, "highest_plasma_frequency_eV": 4.79, "resistivity_times_mean_free_path_along_best_axis_1e-16_ohm_m2": 13.8, "resistivity_times_mean_free_path_along_worst_axis_1e-16_ohm_m2": 25.3}, "ground_state": {"method": "r²SCAN", "program": "dft", "energy_above_hull_meV_per_atom": 86, "magnetic_order": "none"}, "notes_on_the_results": {"notes": ["The plasma frequency is 4.79 eV in the ab plane and 3.47 along c, with a root mean square of 4.40. On their own k-mesh, these sums have 0.46 states per eV and atom at the Fermi level.", "The resistivity times λ is 13.8 × 10⁻¹⁶ Ω m² in the ab plane and 25.3 along c, with a harmonic mean of 16.3."]}, "run_times": {"this_property": ["r²SCAN single point with band energies (10 atoms, 196 k-points, bands at 40 k-points): 34 s on 4 vCPUs (AMD EPYC).", "r²SCAN single point with band energies, 4 runs (10 atoms, 196 k-points): from 13 s (bands at 92 k-points) to 46 s (bands at 320 k-points) on 16 vCPUs (AMD EPYC), summing to 2.2 min.", "BoltzTraP2, band interpolation and Boltzmann transport, 3 runs (10 atoms, 6 bands): from 4 s (92 irreducible k-points) to 5 s (225 irreducible k-points) on 4 vCPUs (AMD EPYC), summing to 14 s.", "Together these used 38 vCPU-minutes."]}}